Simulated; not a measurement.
{"material": "amorphous La₀.₆Si₀.₄O₁.₀₃N₀.₄₄ on GaN", "family": "amorphous insulators on GaN and silicon carbide", "design": {"channel": "GaN", "host": "La", "guest": "Si", "share": 0.4, "nitrogen": 0.3}, "what": "one cell of amorphous La₀.₆Si₀.₄O₁.₀₃N₀.₄₄", "formula": "La24N18O41Si16", "method": "Quenched from the melt with the learned potential PET-MAD, which also gave the vibrations, and relaxed with its cell in r²SCAN (our DFT code). The gap with vibrations is from one snapshot, so its difference from the gap at rest is noisy. A gap is at Γ. It passes over one filled level for every 20 anions, and up to as many empty ones that are spread over fewer than ten atoms. The optical permittivity is from r²SCAN in VASP.", "check_against_measurements": {"summary": "Barriers for holes were compared with 18 photoemission values from three groups, mostly of simple oxides on GaN. A change of insulator within one group's values was 0.63 eV off, against 1.03 eV for predicting no change, but among the metal oxides alone it was hardly better than predicting no change. Barriers for electrons failed the same check (1.6 eV off, no better than no change), and oxynitrides, the interface's own dipole and the other properties are unchecked.", "properties": {"barrier for holes": {"bar": "missed, with an error in a change of 0.63 eV, where 0.5 was allowed and predicting no change gives 1.03", "least_change_taken_as_resolved": "0.65 eV"}}, "failed": {"barrier for electrons": "an error in a change of 1.63 eV, against a bar of 0.50 and 1.60 for predicting no change"}}, "known_limit": "Against 12 measured cases on GaN and SiC, ten of this method's conduction edges were within about 0.8 eV, as often high as low. MgO's was about 3 eV too low, and that of an oxide of Al and Ti 1.5 eV too high. So a change in the barrier for electrons between insulators was no better than predicting none.", "caveats": ["By our own rule, a cell is partly crystallised if its cations' strongest Bragg peak is over half a perfect crystal's. Glassy ones have 0.15 to 0.4 of it, and some lie between.", "The hybrid's gaps of these glasses can miss those of real films by about 2 eV either way. Silica's is 9.9 eV against a measured 8.9 (Afanas'ev and Stesmans, 2000), and MgO's barriers on GaN are 2.3 eV for holes and 0.1 for electrons, against a measured 1.2 and 2.8 (Supardan and colleagues, 2019)."], "quench_ps": 13.8, "partly_crystallised": false, "density_g_cm3": 4.932, "optical_permittivity_zz": 3.919, "gap_ev": {"r2scan": 2.9, "hse06": 3.799, "dielectric_dependent_pbe0": 4.574, "dielectric_dependent_pbe0_with_vibrations": 4.264}, "cations": {"La": {"anions_around": 6.667, "median_bond_angstrom": 2.542}, "Si": {"anions_around": 4.0, "median_bond_angstrom": 1.681}}, "largest_force_left_ev_angstrom": 0.023, "structure_from_learned_potential": {"lattice_angstrom": [[11.6, 0.0, 0.0], [0.0, 11.6, 0.0], [0.0, 0.0, 11.6]], "sites_fractional": [["O", 0.7532, 0.5529, 0.382], ["La", 0.8771, 0.6861, 0.005], ["La", 0.9451, 0.7231, 0.6658], ["O", 0.904, 0.6518, 0.2176], ["N", 0.3527, 0.838, 0.5505], ["Si", 0.2344, 0.7802, 0.2239], ["O", 0.2883, 0.8537, 0.7798], ["La", 0.5852, 0.1377, 0.9808], ["Si", 0.9904, 0.7126, 0.3148], ["N", 0.801, 0.5624, 0.6056], ["La", 0.8927, 0.0149, 0.4844], ["O", 0.5028, 0.089, 0.409], ["O", 0.7104, 0.2966, 0.045], ["O", 0.4965, 0.6623, 0.9178], ["N", 0.9562, 0.853, 0.3295], ["La", 0.2053, 0.6076, 0.9712], ["O", 0.036, 0.1401, 0.6449], ["O", 0.4664, 0.9843, 0.7162], ["La", 0.0681, 0.4804, 0.2123], ["O", 0.6268, 0.3204, 0.577], ["O", 0.2942, 0.7462, 0.1013], ["La", 0.6895, 0.4767, 0.2029], ["O", 0.6813, 0.656, 0.7815], ["O", 0.6281, 0.9388, 0.9115], ["Si", 0.7538, 0.9206, 0.9796], ["O", 0.3398, 0.4384, 0.9044], ["O", 0.4165, 0.0259, 0.0025], ["N", 0.2248, 0.4542, 0.3682], ["La", 0.5036, 0.8252, 0.057], ["Si", 0.5863, 0.0146, 0.3145], ["La", 0.813, 0.1278, 0.1979], ["Si", 0.3957, 0.8675, 0.6867], ["N", 0.3892, 0.5862, 0.5398], ["O", 0.891, 0.5936, 0.8169], ["O", 0.0859, 0.7608, 0.8452], ["O", 0.1755, 0.2997, 0.5379], ["O", 0.8964, 0.228, 0.8276], ["La", 0.3201, 0.4459, 0.7057], ["O", 0.1298, 0.0582, 0.9276], ["O", 0.1336, 0.764, 0.6248], ["N", 0.1941, 0.9184, 0.2447], ["Si", 0.7756, 0.5473, 0.7492], ["La", 0.3149, 0.1045, 0.8488], ["O", 0.7131, 0.0929, 0.658], ["Si", 0.0555, 0.9575, 0.2943], ["La", 0.7398, 0.791, 0.2894], ["La", 0.6775, 0.8976, 0.7167], ["O", 0.7456, 0.5366, 0.0257], ["La", 0.8132, 0.2837, 0.6507], ["Si", 0.189, 0.7544, 0.7521], ["O", 0.8374, 0.8702, 0.8754], ["La", 0.5314, 0.162, 0.6178], ["O", 0.0211, 0.536, 0.0216], ["N", 0.7347, 0.8307, 0.0892], ["Si", 0.1643, 0.1969, 0.6364], ["Si", 0.9218, 0.3132, 0.37], ["O", 0.8703, 0.3535, 0.2455], ["N", 0.0025, 0.0626, 0.2067], ["N", 0.2412, 0.4634, 0.1091], ["N", 0.7265, 0.9913, 0.3496], ["Si", 0.5372, 0.6511, 0.7861], ["La", 0.2058, 0.6426, 0.4684], ["O", 0.0589, 0.2962, 0.3416], ["Si", 0.3306, 0.3746, 0.0342], ["N", 0.9721, 0.6368, 0.4446], ["La", 0.3846, 0.5301, 0.2431], ["O", 0.5091, 0.5208, 0.7392], ["La", 0.5891, 0.5062, 0.5108], ["La", 0.1775, 0.0921, 0.1143], ["Si", 0.4484, 0.7213, 0.5475], ["La", 0.4556, 0.2473, 0.2657], ["La", 0.5719, 0.4332, 0.9242], ["La", 0.2924, 0.9984, 0.4328], ["N", 0.5122, 0.8968, 0.2675], ["N", 0.5556, 0.7348, 0.4495], ["N", 0.4655, 0.3777, 0.0981], ["O", 0.858, 0.8905, 0.6342], ["La", 0.8718, 0.3795, 0.95], ["O", 0.7952, 0.0538, 0.0014], ["N", 0.5461, 0.6664, 0.2173], ["Si", 0.8608, 0.5463, 0.4733], ["N", 0.4971, 0.7566, 0.6929], ["N", 0.1297, 0.6851, 0.2663], ["O", 0.2683, 0.2116, 0.3428], ["O", 0.4947, 0.2261, 0.821], ["La", 0.9642, 0.0504, 0.8319], ["O", 0.2428, 0.623, 0.7634], ["O", 0.2687, 0.1034, 0.6132], ["O", 0.09, 0.013, 0.4235], ["O", 0.536, 0.4104, 0.3364], ["Si", 0.1907, 0.3183, 0.3978], ["O", 0.8552, 0.2033, 0.4174], ["O", 0.2873, 0.2413, 0.0245], ["Si", 0.4926, 0.7606, 0.3182], ["O", 0.2091, 0.2675, 0.7503], ["O", 0.5909, 0.1101, 0.2021], ["N", 0.7436, 0.4155, 0.7957], ["O", 0.9091, 0.4098, 0.4719], ["O", 0.3416, 0.742, 0.321]]}, "structure_after_r2scan": {"lattice_angstrom": [[11.485, -0.227, 0.096], [-0.227, 11.626, -0.125], [0.096, -0.125, 11.835]], "sites_fractional": [["O", 0.7539, 0.5423, 0.3893], ["La", 0.8808, 0.6901, 0.004], ["La", 0.9364, 0.7338, 0.6736], ["O", 0.8935, 0.6438, 0.2228], ["N", 0.3563, 0.8397, 0.5524], ["Si", 0.2327, 0.7705, 0.2258], ["O", 0.2858, 0.8477, 0.78], ["La", 0.587, 0.1446, 0.9908], ["Si", 0.9848, 0.7071, 0.3171], ["N", 0.7961, 0.5615, 0.6094], ["La", 0.9046, 0.0147, 0.4822], ["O", 0.5085, 0.0938, 0.4109], ["O", 0.7182, 0.3056, 0.0543], ["O", 0.4907, 0.6739, 0.9133], ["N", 0.9552, 0.8484, 0.326], ["La", 0.205, 0.6021, 0.9738], ["O", 0.0564, 0.1261, 0.636], ["O", 0.4627, 0.986, 0.7246], ["La", 0.068, 0.4719, 0.2123], ["O", 0.6056, 0.3247, 0.5755], ["O", 0.2976, 0.7353, 0.1069], ["La", 0.7102, 0.4722, 0.2019], ["O", 0.681, 0.6617, 0.7822], ["O", 0.6288, 0.9446, 0.9209], ["Si", 0.7593, 0.9279, 0.9793], ["O", 0.337, 0.4353, 0.9054], ["O", 0.4039, 0.0426, 0.0145], ["N", 0.2258, 0.455, 0.3614], ["La", 0.5065, 0.8219, 0.0628], ["Si", 0.5909, 0.0188, 0.3174], ["La", 0.8253, 0.1199, 0.1982], ["Si", 0.3944, 0.8664, 0.6884], ["N", 0.3832, 0.587, 0.5462], ["O", 0.8869, 0.5964, 0.8166], ["O", 0.081, 0.7538, 0.8533], ["O", 0.1899, 0.3013, 0.534], ["O", 0.8978, 0.2376, 0.8095], ["La", 0.3183, 0.4498, 0.704], ["O", 0.1288, 0.0481, 0.9162], ["O", 0.1303, 0.7475, 0.6346], ["N", 0.1971, 0.9088, 0.2393], ["Si", 0.7685, 0.5498, 0.7504], ["La", 0.3189, 0.1105, 0.8491], ["O", 0.6993, 0.0992, 0.6575], ["Si", 0.0613, 0.9507, 0.291], ["La", 0.7395, 0.7947, 0.2832], ["La", 0.6751, 0.9143, 0.7247], ["O", 0.743, 0.544, 0.0252], ["La", 0.7961, 0.2897, 0.6476], ["Si", 0.1841, 0.7448, 0.76], ["O", 0.8387, 0.8773, 0.8728], ["La", 0.5152, 0.1584, 0.6119], ["O", 0.0145, 0.532, 0.0243], ["N", 0.7421, 0.8397, 0.0882], ["Si", 0.183, 0.1915, 0.6228], ["Si", 0.923, 0.3113, 0.3831], ["O", 0.8707, 0.344, 0.2609], ["N", 0.0115, 0.0554, 0.2085], ["N", 0.2384, 0.4625, 0.1069], ["N", 0.7318, 0.9932, 0.3463], ["Si", 0.5353, 0.6582, 0.7845], ["La", 0.2004, 0.6358, 0.4676], ["O", 0.0594, 0.2919, 0.351], ["Si", 0.3196, 0.3681, 0.0302], ["N", 0.9687, 0.6423, 0.4487], ["La", 0.3888, 0.5281, 0.2343], ["O", 0.5058, 0.5263, 0.7401], ["La", 0.5836, 0.5084, 0.5065], ["La", 0.1868, 0.0723, 0.1007], ["Si", 0.4473, 0.7227, 0.5472], ["La", 0.4621, 0.2483, 0.2644], ["La", 0.5619, 0.4361, 0.9221], ["La", 0.3052, 0.986, 0.4195], ["N", 0.5039, 0.9032, 0.2779], ["N", 0.5511, 0.73, 0.4434], ["N", 0.4547, 0.3612, 0.0921], ["O", 0.8629, 0.9079, 0.6413], ["La", 0.8692, 0.3854, 0.9394], ["O", 0.805, 0.0625, 0.0003], ["N", 0.5414, 0.6794, 0.2105], ["Si", 0.8597, 0.5464, 0.4799], ["N", 0.4993, 0.7605, 0.6907], ["N", 0.1235, 0.6767, 0.2671], ["O", 0.2736, 0.2147, 0.338], ["O", 0.4991, 0.2287, 0.8389], ["La", 0.9673, 0.0592, 0.8175], ["O", 0.2389, 0.6176, 0.7724], ["O", 0.291, 0.1076, 0.5902], ["O", 0.1, 0.0047, 0.4182], ["O", 0.5406, 0.4195, 0.3249], ["Si", 0.1957, 0.3179, 0.3949], ["O", 0.8572, 0.203, 0.4383], ["O", 0.2549, 0.2429, 0.0113], ["Si", 0.4887, 0.764, 0.3188], ["O", 0.2265, 0.259, 0.7385], ["O", 0.5984, 0.1107, 0.2068], ["N", 0.7318, 0.4185, 0.797], ["O", 0.9133, 0.4134, 0.4797], ["O", 0.3366, 0.7403, 0.3247]]}, "run_times": ["r²SCAN and HSE06 on the channel's crystal in our DFT code (4 atoms): 11 s on 16 vCPUs (Intel Xeon).", "melt, quench and vibrations of the glass with PET-MAD, 6 runs (99 atoms): 1,996 to 2,167 s each on 4 vCPUs (AMD EPYC).", "r²SCAN relaxation of the glass in our DFT code, 6 runs (99 atoms): 148 to 774 s each on 16 vCPUs (AMD EPYC, Intel Xeon).", "levels of the glass in our DFT code, once with HSE06 and twice with dielectric-dependent PBE0, 6 runs (99 atoms): 191 to 621 s each on 16 vCPUs (AMD EPYC, Intel Xeon).", "melt and quench of the insulator on the channel with PET-MAD, 10 runs (287 atoms): 774 to 1,277 s each on 16 vCPUs (Intel Xeon).", "r²SCAN relaxation of the stack in our DFT code, 10 runs (377 atoms): 603 to 2,594 s each on 16 vCPUs (AMD EPYC, Intel Xeon)."]}